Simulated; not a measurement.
{"material": "amorphous SiO₂/largely crystalline HfO₂ with an oxide layer of Sc, at 10.9×10¹⁴ cations/cm²", "family": "thinner and thicker dipole layers between amorphous silica and largely crystalline hafnia", "design": {"dopant": "Sc", "codopant": null, "share": 50, "cations": 12}, "added_cations_1e14_per_cm2": {"Sc": 10.88}, "method": "Learned potentials made this structure. NEP89 quenched the two films, and PET-MAD relaxed them, and then, with every mass set to 25 u, melted the middle of the stack at 5000 K, held it at 3200 K for 4.5 ps, cooled it to 1400 K in 9 ps and then to 100 K, and relaxed it. r²SCAN at 500 eV (PAW, Γ point, dipole correction) then relaxed it for up to 12 steps, towards 0.12 eV/Å. Atoms tagged 0 stayed where the potentials put them, and those tagged 2 moved as one body. The undoped stacks' and crystalline oxides' values were calculated beforehand in the DFT code, with the same PAW files. A threshold shift is the vacuum step of a blank, which is the same stack with a layer of HfO₂, less this stack's. The blank's layer has as many cations as this one. What HSE06 adds to the blank is taken from a blank with eight. No cell was tested for whether bonds still join the silica to the hafnia.", "check_against_measurements": "At this dose the method failed its check. With La, Al and Y, mean shifts from the blank were 0.37 V off, where predicting no shift gives 0.29, though the three came out in the measured order. From the stack with no layer, which wasn't the check's zero, they were 0.20 V off. The measured values were interpolated or scaled from other doses, and the other elements and quantities are unchecked at this one. Measured with Sc alone, in other stacks: −0.05 V for a whole film of its oxide, with fixed charge taken out (Adachi et al., ECS Transactions 11(4), 157, 2007).", "limits": "There is no silicon channel, gate metal or fixed charge, and the layer was put at the interface by hand. The potentials have no explicit long-range electrostatics. PET-MAD's energies favour large dipoles more than r²SCAN's do, so it probably exaggerates differences between layers. The slab's free faces can set its gap. The melt's height is fixed by an assumed volume for each oxide, which the added thickness mostly repeats.", "note": "This is one small glass. Its step scatters from glass to glass by 0.6 to 1.2 V, depending on the layer, so only the mean of many is a prediction. A state's shares are as the DFT code divides it among the atoms, and another division would give other shares.", "zero_of_the_shifts": "The blank only adds HfO₂ to HfO₂, which should shift nothing, yet its vacuum step lies 0.41 ± 0.05 V from that of the stack with no layer, for an unknown cause. So the zero of these shifts is unsure by about that much, and those from the blank were mostly more negative than the measured ones. This layer's mean shift is negative from the blank and positive from the stack with no layer, so the calculation doesn't show which way it moves a threshold.", "threshold_shift_of_all_cells_V": {"mean": -0.152, "standard_error": 0.078, "cells": 127, "mean_from_the_stack_with_no_layer": 0.263}, "r2SCAN": {"vacuum_step_hafnia_less_silica_eV": -2.907, "slab_gap_eV": 3.458, "highest_filled_state_shares": {"O": 0.96, "Si": 0.03, "Hf": 0.0, "Sc": 0.01}, "lowest_empty_state_shares": {"O": 0.38, "Si": 0.0, "Hf": 0.61, "Sc": 0.0}, "threshold_shift_V": 1.103, "largest_force_left_eV_per_angstrom": 0.087, "dopants": {"Sc": {"effective_coordination_number": 4.91, "oxygen_bond_angstrom": 2.076, "share_of_its_oxygens_on_Si": 0.35, "share_of_its_oxygens_on_Hf": 0.62}}, "Si_O_Si_bridges": 39, "oxygens_on_one_Si": 18, "O_O_bonds": 0}, "structure_from_the_learned_potentials": {"cell_angstrom": [10.5, 10.5, 30.0], "elements": "O O Si O O O O Si O O O Si O O O Si O Si Si O O O O O O O Si O Si Si O O O Si O O Si O Si O Si O O O O Si O O Si O Si O O O O Si O O Si O O Si Si O O Si Si O Si Si O O O O Hf O O O O O O O O O Hf Hf O Hf Hf O O Hf O Hf O O O Hf O Hf Hf O O O O O O Hf Hf O O O Hf Hf O O Hf O Hf O O Hf O O O Hf O O O O Hf Hf O Hf O O O Hf O O O O Hf Hf Sc Sc O Sc Sc O Sc O O O Sc O Sc O O Sc Sc O O O O O Sc O O O O O Sc Sc", "tags": "100010011000011001001011001001101010111110011001111100111000010011110011221211122212221211122112112121212221221112121211222212211112221121112121111111111111111111111111111111", "positions_angstrom": [[6.425, 9.081, 10.133], [10.329, 9.98, 5.693], [3.38, 1.358, 6.396], [6.757, 5.049, 8.59], [0.717, 9.245, 10.178], [6.169, 8.656, 5.893], [4.841, 9.188, 8.076], [3.421, 9.019, 12.318], [3.92, 4.485, 12.424], [3.032, 5.545, 5.468], [8.821, 7.913, 5.769], [7.364, 7.682, 6.437], [7.902, 3.769, 6.621], [8.421, 7.459, 10.507], [3.274, 2.28, 10.824], [0.332, 0.782, 6.512], [10.494, 8.426, 7.802], [4.15, 2.093, 9.429], [10.331, 9.633, 8.891], [9.469, 2.91, 8.618], [9.199, 4.698, 10.79], [4.723, 3.605, 9.218], [5.161, 6.012, 10.354], [5.171, 0.849, 9.726], [10.488, 4.592, 6.913], [1.016, 7.548, 5.503], [10.069, 3.642, 9.965], [3.54, 8.05, 6.131], [9.413, 3.357, 7.057], [4.814, 9.688, 15.036], [7.198, 3.46, 13.699], [0.295, 0.471, 8.115], [10.366, 2.357, 10.964], [10.304, 8.426, 6.171], [2.096, 4.589, 15.265], [1.853, 0.997, 6.076], [0.493, 9.216, 11.785], [1.613, 2.013, 15.774], [3.771, 2.881, 12.271], [7.937, 1.732, 11.893], [9.56, 1.502, 12.089], [9.912, 2.078, 6.19], [6.963, 6.157, 6.133], [6.572, 3.903, 11.078], [0.883, 4.491, 9.394], [3.625, 4.202, 6.234], [1.872, 6.428, 7.634], [3.287, 7.403, 12.632], [7.776, 8.484, 9.485], [3.962, 9.254, 10.786], [5.805, 4.653, 9.819], [9.911, 10.408, 12.077], [3.558, 1.579, 8.004], [3.666, 2.724, 5.545], [2.732, 2.528, 13.482], [5.044, 9.717, 9.634], [1.922, 9.635, 12.456], [4.324, 0.111, 5.93], [2.386, 6.914, 6.15], [5.187, 4.408, 6.602], [7.48, 7.823, 8.036], [10.139, 8.099, 15.457], [4.714, 9.126, 6.474], [2.556, 3.998, 7.458], [6.726, 7.367, 17.42], [6.758, 2.788, 12.252], [2.627, 3.048, 15.04], [6.391, 2.557, 17.041], [6.7, 4.818, 6.979], [1.29, 4.928, 7.87], [7.73, 5.044, 15.713], [8.769, 9.766, 9.273], [6.47, 5.796, 24.467], [1.22, 8.55, 22.707], [0.026, 0.964, 15.363], [1.212, 5.822, 22.515], [5.187, 5.565, 15.575], [1.15, 2.435, 18.814], [9.799, 0.136, 17.1], [4.724, 8.552, 22.695], [4.722, 0.576, 22.51], [6.47, 0.546, 24.463], [9.963, 4.968, 20.617], [2.967, 5.797, 24.461], [9.972, 9.67, 23.004], [8.218, 1.833, 24.1], [7.909, 4.929, 18.764], [8.219, 7.082, 24.097], [10.052, 3.631, 18.924], [4.816, 4.966, 18.738], [10.168, 7.834, 17.102], [4.72, 1.834, 24.094], [4.718, 3.3, 22.704], [2.688, 8.564, 19.184], [6.425, 4.689, 20.84], [9.97, 8.234, 24.532], [2.98, 7.201, 20.695], [8.228, 0.953, 20.442], [6.468, 8.237, 24.519], [4.718, 6.14, 20.409], [4.72, 7.086, 24.088], [8.019, 10.194, 18.75], [6.468, 2.987, 24.528], [9.908, 10.007, 20.681], [1.216, 3.297, 22.704], [9.967, 5.792, 24.467], [8.226, 8.546, 22.707], [9.968, 9.195, 18.686], [9.965, 4.416, 22.997], [9.966, 2.985, 24.525], [6.436, 7.247, 20.64], [8.587, 7.614, 19.27], [8.039, 6.043, 20.441], [2.966, 4.418, 22.997], [9.946, 2.105, 20.642], [2.973, 8.236, 24.518], [4.717, 1.138, 16.983], [9.973, 0.544, 24.476], [1.199, 0.966, 20.366], [3.025, 4.71, 20.888], [2.967, 2.986, 24.524], [2.973, 9.669, 22.993], [8.225, 0.571, 22.519], [4.721, 5.822, 22.512], [0.817, 7.713, 19.533], [1.218, 1.833, 24.096], [2.974, 0.545, 24.461], [10.048, 5.208, 13.424], [2.724, 7.212, 17.445], [6.531, 9.933, 20.863], [6.343, 3.456, 19.014], [6.47, 4.418, 22.998], [8.216, 3.293, 22.704], [1.217, 7.084, 24.096], [2.91, 1.962, 20.679], [8.366, 2.377, 18.723], [8.217, 5.821, 22.515], [1.359, 6.021, 20.447], [1.346, 10.109, 18.784], [3.038, 9.889, 20.753], [1.215, 0.575, 22.515], [5.192, 10.318, 18.516], [6.476, 9.669, 22.993], [6.533, 8.714, 19.15], [4.893, 6.173, 12.225], [8.763, 6.232, 11.92], [9.059, 2.277, 15.902], [2.923, 3.426, 19.308], [4.707, 6.863, 17.051], [5.261, 2.202, 12.556], [4.683, 0.821, 20.399], [1.542, 4.958, 18.769], [4.109, 2.8, 15.736], [6.454, 2.026, 20.419], [6.774, 6.832, 14.89], [6.031, 0.218, 15.638], [1.219, 6.27, 13.328], [0.859, 7.053, 15.081], [4.664, 7.795, 18.993], [5.998, 3.823, 15.415], [9.048, 3.874, 14.569], [5.194, 8.15, 15.373], [10.472, 9.526, 14.826], [6.816, 6.432, 12.976], [4.488, 2.32, 18.702], [9.96, 2.013, 13.598], [8.007, 1.148, 17.129], [4.412, 9.723, 13.439], [0.123, 7.684, 12.311], [8.653, 7.521, 15.176], [10.067, 4.877, 17.222], [3.617, 10.278, 15.988], [8.513, 6.303, 17.239], [1.361, 5.841, 16.773]]}, "structure_after_r2SCAN": {"cell_angstrom": [10.5, 10.5, 30.0], "elements": "O O Si O O O O Si O O O Si O O O Si O Si Si O O O O O O O Si O Si Si O O O Si O O Si O Si O Si O O O O Si O O Si O Si O O O O Si O O Si O O Si Si O O Si Si O Si Si O O O O Hf O O O O O O O O O Hf Hf O Hf Hf O O Hf O Hf O O O Hf O Hf Hf O O O O O O Hf Hf O O O Hf Hf O O Hf O Hf O O Hf O O O Hf O O O O Hf Hf O Hf O O O Hf O O O O Hf Hf Sc Sc O Sc Sc O Sc O O O Sc O Sc O O Sc Sc O O O O O Sc O O O O O Sc Sc", "tags": "100010011000011001001011001001101010111110011001111100111000010011110011221211122212221211122112112121212221221112121211222212211112221121112121111111111111111111111111111111", "positions_angstrom": [[6.435, 9.07, 10.142], [10.329, 9.98, 5.693], [3.38, 1.358, 6.396], [6.757, 5.049, 8.59], [0.759, 9.253, 10.139], [6.169, 8.656, 5.893], [4.841, 9.188, 8.076], [3.429, 9.067, 12.177], [3.884, 4.506, 12.337], [3.032, 5.545, 5.468], [8.821, 7.913, 5.769], [7.364, 7.682, 6.437], [7.902, 3.769, 6.621], [8.479, 7.472, 10.456], [3.318, 2.225, 10.786], [0.332, 0.782, 6.512], [10.494, 8.426, 7.802], [4.195, 2.079, 9.395], [10.331, 9.633, 8.891], [9.469, 2.91, 8.618], [9.188, 4.661, 10.775], [4.723, 3.605, 9.218], [5.113, 6.037, 10.299], [5.255, 0.866, 9.681], [10.488, 4.592, 6.913], [1.016, 7.548, 5.503], [10.086, 3.641, 9.941], [3.54, 8.05, 6.131], [9.413, 3.357, 7.057], [4.887, 9.828, 14.773], [7.352, 3.525, 13.574], [0.295, 0.471, 8.115], [10.432, 2.354, 10.913], [10.304, 8.426, 6.171], [2.155, 4.72, 14.962], [1.853, 0.997, 6.076], [0.522, 9.245, 11.736], [1.724, 2.177, 15.685], [3.813, 2.893, 12.186], [7.963, 1.746, 11.787], [9.581, 1.509, 11.996], [9.912, 2.078, 6.19], [6.963, 6.157, 6.133], [6.569, 3.967, 11.045], [0.893, 4.506, 9.398], [3.625, 4.202, 6.234], [1.872, 6.428, 7.634], [3.314, 7.455, 12.526], [7.788, 8.498, 9.469], [3.926, 9.285, 10.65], [5.781, 4.68, 9.789], [9.907, 10.414, 12.006], [3.558, 1.579, 8.004], [3.666, 2.724, 5.545], [2.746, 2.506, 13.358], [5.085, 9.736, 9.593], [1.952, 9.698, 12.385], [4.324, 0.111, 5.93], [2.386, 6.914, 6.15], [5.187, 4.408, 6.602], [7.48, 7.823, 8.036], [10.279, 8.2, 15.134], [4.714, 9.126, 6.474], [2.556, 3.998, 7.458], [6.813, 7.481, 17.088], [6.828, 2.838, 12.173], [2.686, 3.174, 14.846], [6.487, 2.683, 16.704], [6.7, 4.818, 6.979], [1.29, 4.928, 7.87], [7.743, 5.216, 15.482], [8.772, 9.787, 9.271], [6.546, 5.928, 24.087], [1.296, 8.682, 22.326], [0.19, 1.074, 15.174], [1.287, 5.955, 22.135], [5.214, 5.744, 15.175], [1.196, 2.531, 18.454], [9.834, 0.178, 16.798], [4.8, 8.684, 22.315], [4.798, 0.709, 22.13], [6.546, 0.678, 24.082], [10.036, 5.075, 20.246], [3.043, 5.93, 24.081], [10.048, 9.802, 22.624], [8.294, 1.965, 23.72], [8.031, 5.03, 18.409], [8.294, 7.214, 23.717], [10.094, 3.724, 18.509], [4.954, 5.164, 18.319], [10.269, 7.905, 16.787], [4.796, 1.967, 23.713], [4.794, 3.433, 22.324], [2.752, 8.678, 18.831], [6.499, 4.813, 20.466], [10.045, 8.367, 24.152], [3.05, 7.309, 20.32], [8.287, 1.075, 20.076], [6.543, 8.37, 24.139], [4.793, 6.278, 20.025], [4.795, 7.219, 23.708], [8.072, 10.308, 18.408], [6.543, 3.12, 24.148], [9.982, 10.122, 20.331], [1.291, 3.43, 22.324], [10.043, 5.925, 24.087], [8.302, 8.679, 22.326], [10.034, 9.288, 18.349], [10.041, 4.549, 22.617], [10.042, 3.118, 24.144], [6.515, 7.358, 20.264], [8.667, 7.728, 18.929], [8.12, 6.156, 20.072], [3.042, 4.55, 22.617], [10.013, 2.22, 20.271], [3.049, 8.369, 24.138], [4.794, 1.306, 16.665], [10.049, 0.677, 24.096], [1.258, 1.074, 19.992], [3.108, 4.828, 20.493], [3.043, 3.119, 24.144], [3.048, 9.802, 22.613], [8.301, 0.704, 22.139], [4.797, 5.954, 22.131], [0.878, 7.82, 19.202], [1.294, 1.966, 23.716], [3.05, 0.678, 24.081], [10.172, 5.246, 13.312], [2.8, 7.313, 17.159], [6.602, 10.052, 20.508], [6.44, 3.571, 18.674], [6.546, 4.551, 22.618], [8.292, 3.426, 22.324], [1.292, 7.216, 23.716], [2.962, 2.086, 20.306], [8.387, 2.482, 18.416], [8.293, 5.954, 22.135], [1.428, 6.122, 20.07], [1.414, 10.214, 18.418], [3.098, 10.018, 20.399], [1.291, 0.707, 22.135], [5.276, 10.482, 18.194], [6.552, 9.802, 22.613], [6.602, 8.836, 18.794], [4.914, 6.188, 12.166], [8.828, 6.249, 11.854], [9.29, 2.43, 15.838], [2.955, 3.523, 18.927], [4.773, 6.941, 16.742], [5.324, 2.295, 12.553], [4.757, 0.96, 20.036], [1.56, 5.045, 18.396], [4.179, 3.006, 15.52], [6.52, 2.153, 20.099], [6.854, 7.023, 14.646], [6.108, 0.362, 15.344], [1.372, 6.262, 13.117], [1.016, 7.173, 14.808], [4.736, 7.96, 18.65], [6.057, 4.002, 15.113], [9.183, 4.015, 14.516], [5.263, 8.308, 15.151], [10.659, 9.648, 14.593], [6.87, 6.49, 12.791], [4.587, 2.489, 18.388], [9.991, 2.045, 13.497], [8.06, 1.238, 16.79], [4.484, 9.817, 13.195], [0.188, 7.708, 12.237], [8.793, 7.633, 14.831], [10.124, 4.962, 16.774], [3.687, 10.441, 15.703], [8.603, 6.443, 16.909], [1.419, 5.975, 16.456]]}, "run_times": ["melt and quench of 2 cells with the learned potential PET-MAD, 64 runs (174 atoms): 2,165 to 7,647 s each on 4 vCPUs (AMD EPYC, Intel Xeon).", "r²SCAN relaxation, 128 runs (174 atoms): 92 to 1,336 s each on 16 vCPUs (AMD EPYC, Intel Xeon).", "HSE06 single point, 4 runs (174 atoms): 486 to 856 s each on 16 vCPUs (AMD EPYC, Intel Xeon)."]}